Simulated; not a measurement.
{"formula": "Ta2WB2", "space_group": "P4/mbm", "property": "plasma frequency and Fermi velocity", "method": {"name": "r²SCAN", "program": "The DFT code and BoltzTraP2 26.3.1", "known_error": "In our tests on 28 metals, its plasma frequencies missed the measured ones by 13% in the median and were mostly too high, most of all in the magnets Fe and FeSn, at 1.7 and 2.6 times the measured."}, "notes": ["BoltzTraP2 interpolated the bands from 415 irreducible k-points. The sums over the Fermi surface are at 300 K, without spin–orbit coupling. The plasma frequency is Drude's, unscreened. All electrons are taken to have one mean free path λ, which isn't calculated. Correlations that make electrons heavier are left out."], "structure": {"cell": {"a": 6.094, "c": 3.275}, "sites": [["Ta", "4g", 0.1772, 0.6772, 0], ["W", "2b", 0, 0, 0.5], ["B", "4h", 0.3891, 0.8891, 0.5]], "relaxed_in": "r²SCAN", "starting_structure": "a calculated one from the Alexandria database"}, "values": {"plasma_frequency_eV": 3.2, "rms_fermi_velocity_1e5_m_per_s": 5.07, "resistivity_times_mean_free_path_1e-16_ohm_m2": 25.7, "lowest_plasma_frequency_eV": 2.94, "highest_plasma_frequency_eV": 3.67, "resistivity_times_mean_free_path_along_best_axis_1e-16_ohm_m2": 18.7, "resistivity_times_mean_free_path_along_worst_axis_1e-16_ohm_m2": 31.5}, "ground_state": {"method": "r²SCAN", "program": "dft", "energy_above_hull_meV_per_atom": 0, "magnetic_order": "none"}, "notes_on_the_results": {"notes": ["The plasma frequency is 2.94 eV in the ab plane and 3.67 along c, with a root mean square of 3.20. On their own k-mesh, these sums have 0.19 states per eV and atom at the Fermi level.", "The resistivity times λ is 31.5 × 10⁻¹⁶ Ω m² in the ab plane and 18.7 along c, with a harmonic mean of 25.7."]}, "run_times": {"this_property": ["r²SCAN single point with band energies (10 atoms, 350 k-points, bands at 75 k-points): 10 s on 4 vCPUs (AMD EPYC).", "r²SCAN single point with band energies, 4 runs (10 atoms, 350 k-points): from 7 s (bands at 175 k-points) to 11 s (bands at 415 k-points) on 16 vCPUs, summing to 37 s.", "BoltzTraP2, band interpolation and Boltzmann transport, 3 runs (10 atoms, 6 bands): from 5 s (75 irreducible k-points) to 8 s (415 irreducible k-points) on 4 vCPUs (Intel Xeon), summing to 19 s.", "Together these used 12 vCPU-minutes."]}}